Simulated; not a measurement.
{"formula": "CrNi2Pt8", "space_group": "C2/m", "property": "electric field gradients and quadrupole couplings", "method": {"name": "r²SCAN", "program": "our DFT code", "known_error": "These runs use our DFT code's usual PAW data, as the ground state did."}, "notes": ["The gradients are for atoms at rest. Vzz is the tensor's principal value of largest size. A coupling is the size of eQVzz/h, for the isotope's tabulated quadrupole moment Q (Stone, IAEA, INDC(NDS)-0833, 2021). A site's number counts its element's sites in the structure's order.", "Spin–orbit coupling is left out, which can move the gradients at and beside Pt. In our tests it moved some heavy elements' by next to nothing, and Bi's in Bi₂Se₃ by over half.", "The gradients are those of the magnetic state, whose order, uneven filling of the orbitals or slight distortion can give a site a gradient or an asymmetry that the structure's symmetry forbids. Where it makes a site's atoms differ, the largest is given. An NQR line leaves out the hyperfine field of that order, which would split it.", "The remaining notes are on the crystal's structure and ground state.", "r²SCAN puts the magnetic metals Cr, Fe and Co too low in energy beside many of their compounds, so one that has been made can seem unstable, most of all where that element is among its competing phases.", "r²SCAN can give a metal moments that are too large, or that the real one lacks, and can choose the wrong order."], "caution": "Some of these results are doubtful; see the notes after them.", "structure": {"cell": {"a": 13.86, "b": 3.896, "c": 6.139, "beta": 106.58}, "sites": [["Cr", "2a", 0, 0, 0], ["Ni", "4i", 0.2734, 0, 0.3633], ["Pt", "4i", 0.0967, 0, 0.4549], ["Pt", "4i", 0.1816, 0, 0.922], ["Pt", "4i", 0.3583, 0, 0.802], ["Pt", "4i", 0.4527, 0, 0.27]], "relaxed_in": "r²SCAN", "starting_structure": "a calculated one from the Alexandria database"}, "values": {"sites": {"Cr": {"Vzz_1e21_V_per_m2": 1.14, "asymmetry": 0.41, "isotope": "53Cr", "quadrupole_coupling_size_MHz": 4.12, "highest_NQR_line_MHz": 2.12}, "Ni": {"Vzz_1e21_V_per_m2": 4.49, "asymmetry": 0.14, "isotope": "61Ni", "quadrupole_coupling_size_MHz": 17.6, "highest_NQR_line_MHz": 8.82}, "Pt1": {"Vzz_1e21_V_per_m2": 2.66, "asymmetry": 0.62, "Vzz_axis": "at 56° to its shortest bond (to Ni)"}, "Pt2": {"Vzz_1e21_V_per_m2": 2.09, "asymmetry": 0.33, "Vzz_axis": "at 60° to its shortest bond (to Ni)"}, "Pt3": {"Vzz_1e21_V_per_m2": -5.41, "asymmetry": 0.37, "Vzz_axis": "at 46° to its shortest bond (to Ni)"}, "Pt4": {"Vzz_1e21_V_per_m2": -3.8, "asymmetry": 0.57, "Vzz_axis": "at 44° to its shortest bond (to Ni)"}}}, "ground_state": {"method": "r²SCAN", "program": "our DFT code", "energy_above_hull_meV_per_atom": 32, "magnetic_order": "ferrimagnetic"}, "notes_on_the_results": {"notes": ["By Löwdin's projections in our DFT code, Pt1's d orbitals hold 9.00 electrons, and dxy + dx²−y² − (dxz + dyz)/2 − dz² is −0.06, with z along the axis of Vzz; Pt3's d orbitals hold 8.98 electrons, and dxy + dx²−y² − (dxz + dyz)/2 − dz² is +0.05, with z along the axis of Vzz; Pt4's d orbitals hold 9.00 electrons, and dxy + dx²−y² − (dxz + dyz)/2 − dz² is +0.01, with z along the axis of Vzz. These counts move charge from anions to cations, so they compare only between sites with like neighbours, and to about 0.03 electron. A positive imbalance makes Vzz more positive, but uneven p orbitals, which aren't counted, often outweigh it.", "The gradient at Pt1, Pt2, Pt3 and Pt4 is what is left of large parts that cancel.", "The gradient at Ni is less sure than the known error says. In our repeats of gradients over 0.3 × 10²¹ V/m² that passed our other checks, our DFT code's and VASP's sizes differed by over a quarter at 17 of 48 sites of Ni, against 4% of the sites of most other elements.", "At Cr and Ni, a coarser mesh of k-points may change the gradient by up to a quarter, or by 0.04 × 10²¹ V/m² where it is small.", "We haven't compared a gradient at Pt1, Pt2, Pt3 and Pt4 with measurement, so the known error doesn't cover it."]}, "run_times": {"this_property": ["Our DFT code, r²SCAN single point with electric field gradients (11 atoms, 1,280 k-points, spin-polarised): 2.7 min on 16 vCPUs (Intel Xeon).", "Our DFT code, r²SCAN single point with electric field gradients on a coarser k-mesh as a check (11 atoms, 600 k-points, spin-polarised): 96 s on 16 vCPUs (Intel Xeon).", "Our DFT code, r²SCAN single point (11 atoms, 640 k-points, spin-polarised): 95 s on 16 vCPUs (AMD EPYC).", "Together these used 94 vCPU-minutes."]}}